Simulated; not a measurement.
{"formula": "CsNiO2", "space_group": "C2/c", "property": "refractive index and optical absorption", "method": {"name": "r²SCAN+U by independent particles, moved to HSE06's gap, without excitons, local fields, phonons or spin–orbit coupling", "program": "dft", "known_error": "We have no test on magnets, and in our tests on 54 other crystals with direct gaps over 1.2 eV, it missed the refractive index measured below the gap by 3% on average."}, "notes": ["In a magnet one shift for all transitions is crude, and those within an ion's own shell, which colour many such crystals, are missing.", "The onsets share the error of HSE06's gap. In our tests on 44 magnetic insulators of 3d metals, HSE06 missed the measured gap, mostly an edge of absorption, by 0.7 eV on average, and was usually too wide.", "The remaining notes are on the crystal's structure and ground state.", "In our tests on oxides, the gap in r²SCAN with a U missed measured ones by 0.5 eV on average, and was about as often too wide as too narrow.", "r²SCAN+U can choose the wrong magnetic order, or give one to a crystal that really has none."], "structure": {"cell": {"a": 6.927, "b": 9.902, "c": 5.341, "beta": 105.44}, "sites": [["Cs", "4e", 0, 0.3412, 0.25], ["Ni", "4a", 0, 0, 0], ["O", "8f", 0.1811, 0.0239, 0.3224]], "relaxed_in": "r²SCAN+U (U = 2.4 eV on Ni)", "starting_structure": "a calculated one from the Alexandria database"}, "values": {"refractive_index_at_long_wavelengths": 1.87, "electronic_permittivity": 3.5, "refractive_index_at_589_nm": 1.97, "refractive_index_at_589_nm_by_polarisation": {"along b": 1.64, "at 34° from a": 1.95, "at 19° from c": 2.27}, "birefringence_at_long_wavelengths": 0.482, "birefringence_at_589_nm": 0.632, "abbe_number": 9.8, "onset_of_direct_absorption_at_1_per_μm_eV": 3.27, "onset_above_band_gap_eV": 0.02, "onset_of_direct_absorption_at_10_per_μm_eV": 3.28, "direct_absorption_at_589_nm_per_μm": 0, "efficiency_of_an_ideal_solar_cell_0.5_μm_thick_by_direct_absorption_percent": 2.4}, "ground_state": {"method": "r²SCAN+U", "program": "dft", "energy_above_hull_meV_per_atom": 14, "magnetic_order": "antiferromagnetic"}, "notes_on_the_results": {"notes": ["Every transition is moved up by 1.23 eV, which makes the least direct gap 3.27 eV, as in HSE06. The band gap in HSE06 is 3.25 eV, and without phonons nothing is absorbed between the two.", "The transition across r²SCAN+U's least direct gap is weak: its Kane energy 2|p|²/m is 0.13 eV, as a mean over polarisations. No transition at that point up to 3.0 eV higher has a mean Kane energy of 1 eV. But absorption is strong just above that gap, so the transition across the least direct gap doesn't describe the edge.", "Some polarisation reaches 1 per μm at 3.27 eV, and at 3.37 eV all of them do, a spread of 0.10 eV. The first polarisation lies at 27° from c and the last at 41° from a, 89° apart.", "Up to 10 eV, the mean ε₂, smoothed by 0.1 eV, has 5 peaks, of which the lowest in energy and the most prominent are 3.4 at 3.4 eV, 4.0 at 4.7 eV, 3.1 at 5.6 eV and 2.6 at 8.4 eV.", "The remaining notes are on the crystal's structure and ground state.", "Another structure of this formula, one from Alexandria in space group C2/m, lies 10 meV per atom below the crystal."]}, "run_times": {"this_property": ["HSE06 single point with band energies (16 atoms, 3×3×3 k-mesh, bands at 8 k-points, spin-polarised): 2.9 min on 16 vCPUs (Intel Xeon).", "r²SCAN+U single point with independent-particle optics (16 atoms, 120 k-points, 30-point k-mesh for the optics, 165 bands, k·p interpolation between the k-points, spin-polarised): 1.9 min on 16 vCPUs (Intel Xeon).", "r²SCAN+U single point with independent-particle optics (16 atoms, 120 k-points, 1 k-point for the optics, 47 empty bands, spin-polarised): 76 s on 16 vCPUs (Intel Xeon).", "Together these used 97 vCPU-minutes."]}}